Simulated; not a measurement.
{"formula": "Mn4Co4GeSi3", "space_group": "Pm", "property": "plasma frequency and Fermi velocity", "method": {"name": "r²SCAN", "program": "The DFT code and BoltzTraP2 26.3.1", "known_error": "In our tests on 28 metals, its plasma frequencies missed the measured ones by 13% in the median and were mostly too high, most of all in the magnets Fe and FeSn, at 1.7 and 2.6 times the measured."}, "notes": ["BoltzTraP2 interpolated the bands from 7876 irreducible k-points. The sums over the Fermi surface are at 300 K, without spin–orbit coupling. The plasma frequency is Drude's, unscreened. All electrons are taken to have one mean free path λ, which isn't calculated. Correlations that make electrons heavier are left out.", "These are the figures of the magnetic order that is given, and can change much with that order.", "The remaining notes are on the crystal's structure and ground state.", "r²SCAN puts the magnetic metals Cr, Fe and Co too low in energy beside many of their compounds, so one that has been made can seem unstable, most of all where that element is among its competing phases.", "r²SCAN can give a metal moments that are too large, or that the real one lacks, and can choose the wrong order.", "r²SCAN's large moments on Mn made several metals' volumes over 5% too large in our tests."], "values": {"plasma_frequency_eV": 2.93, "rms_fermi_velocity_1e5_m_per_s": 4.86, "resistivity_times_mean_free_path_1e-16_ohm_m2": 32.7, "lowest_plasma_frequency_eV": 2.72, "highest_plasma_frequency_eV": 3.03, "resistivity_times_mean_free_path_along_best_axis_1e-16_ohm_m2": 29.2, "resistivity_times_mean_free_path_along_worst_axis_1e-16_ohm_m2": 41.9, "spin_polarisation_of_current_percent": 96}, "structure": {"cell": {"a": 5.806, "b": 3.731, "c": 6.787, "beta": 90.29}, "sites": [["Mn", "1a", 0, 0, 0], ["Mn", "1a", 0.4964, 0, 0.1201], ["Mn", "1b", 0.0368, 0.5, 0.6183], ["Mn", "1b", 0.525, 0.5, 0.4907], ["Co", "1a", 0.3425, 0, 0.75], ["Co", "1a", 0.8521, 0, 0.359], ["Co", "1b", 0.1729, 0.5, 0.2491], ["Co", "1b", 0.6667, 0.5, 0.8723], ["Ge", "1a", 0.7401, 0, 0.6865], ["Si", "1a", 0.2355, 0, 0.4264], ["Si", "1b", 0.2869, 0.5, 0.9307], ["Si", "1b", 0.7882, 0.5, 0.1854]], "relaxed_in": "r²SCAN", "starting_structure": "a calculated one from the Materials Project"}, "ground_state": {"method": "r²SCAN", "program": "dft", "energy_above_hull_meV_per_atom": 19, "magnetic_order": "ferromagnetic"}, "notes_on_the_results": {"notes": ["The plasma frequency is 2.72 eV along b and 3.03 across that direction, with a root mean square of 2.93.", "The resistivity times λ is 29.2 × 10⁻¹⁶ Ω m² at 6° from c, 29.7 at 6° from the normal to the bc plane and 41.9 along b, with a harmonic mean of 32.7.", "The mean plasma frequency is 2.90 eV for the majority spin and 0.39 eV for the minority spin, which add in squares. In these sums the two spins have 0.12 and 0.05 states per eV and atom, with root-mean-square velocities of 5.69 and 1.23 × 10⁵ m/s. With one relaxation time, the current's spin polarisation is 96%, in favour of the majority spin."]}, "run_times": {"this_property": ["r²SCAN single point with band energies, 35 runs (12 atoms, 600 k-points, spin-polarised): from 54 s (bands at 140 k-points) to 89 s (bands at 414 k-points) on 16 vCPUs (AMD EPYC), summing to 44 min.", "BoltzTraP2, band interpolation and Boltzmann transport, 4 runs (12 atoms, 12 bands): from 7 s (140 irreducible k-points) to 45 s (2,826 irreducible k-points) on 4 vCPUs (Intel Xeon), summing to 73 s.", "BoltzTraP2, band interpolation and Boltzmann transport (12 atoms, 12 bands, 7,876 irreducible k-points): 3.0 min on 32 vCPUs (AMD EPYC).", "Together these used 13 vCPU-hours."]}}